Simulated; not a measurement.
{"formula": "Li3BO3", "space_group": "P2_1/c", "property": "relaxed structure and ground state", "method": {"name": "HSEsol", "program": "dft", "in_general": "The crystal is relaxed with density functional theory in a plane-wave PAW code, using HSEsol, a hybrid of PBEsol with a quarter of exact exchange at short range, with spin. DFT starts from a learned potential's guess (PET-MAD or PET-OMat) where that lies near the starting structure, and from the starting structure too where the guess goes far. A few collinear magnetic orders are tried wherever a moment survives, and the relaxation keeps the starting symmetry unless such an order lowers it. All this is at 0 K, for perfectly ordered crystals, without zero-point energy, spin–orbit coupling, a Hubbard U or long-range dispersion forces. Here r²SCAN relaxes each crystal first and searches its magnetic orders. HSEsol then relaxes it again on a coarser k-mesh, and its energy is corrected to the usual mesh by the change that r²SCAN shows between the two. In HSE06, where we tested it, that leaves an error of about 2 meV per atom in an insulator, and up to 20 in a metal. Where both functionals give a crystal no moments and a gap of over 0.15 eV, and r²SCAN shows that the coarser mesh displaces its structure, that is corrected in the same way.", "caveats": ["HSEsol keeps HSE06's screening length, which HSE06's authors chose partly by its agreement with 13 solids' measured band gaps, and this crystal may have been among them."]}, "values": {"volume_Å3_per_atom": 8.42, "density_g_per_cm3": 2.24, "formation_energy_eV_per_atom": -2.381, "band_gap_eV": 7.26, "least_direct_gap_eV": 7.26, "magnetic_order": "none"}, "structure": {"cell": {"a": 3.213, "b": 9.087, "c": 8.22, "beta": 100.93}, "sites": [["Li", "4e", 0.0083, 0.2326, 0.4831], ["Li", "4e", 0.224, 0.0236, 0.8879], ["Li", "4e", 0.4084, 0.5727, 0.8675], ["B", "4e", 0.302, 0.1861, 0.2458], ["O", "4e", 0.1352, 0.1736, 0.7215], ["O", "4e", 0.2729, 0.0934, 0.1118], ["O", "4e", 0.4727, 0.1375, 0.4017]], "relaxed_in": "HSEsol", "starting_structure": "a measured one from the Crystallography Open Database", "before_relaxation": {"space_group": "P2_1/c", "cell": {"a": 3.265, "b": 9.18, "c": 8.316, "beta": 101.05}, "sites": [["Li", "4e", 0.0066, 0.233, 0.4825], ["Li", "4e", 0.229, 0.0229, 0.887], ["Li", "4e", 0.4068, 0.5712, 0.8669], ["B", "4e", 0.302, 0.1859, 0.246], ["O", "4e", 0.1388, 0.1751, 0.7218], ["O", "4e", 0.2755, 0.0936, 0.1138], ["O", "4e", 0.4744, 0.1388, 0.4004]]}}, "measured": ["Measured at an unlisted temperature: a = 3.265 Å, b = 9.180 Å, c = 8.316 Å and β = 101.05° (Stewner, Acta Crystallographica B 27, 904, 1971; COD 2106065). The relaxed volume is 3.7% smaller. In the measured cell, the relaxed fractional coordinates put every atom within 0.02 Å of its measured place."], "notes_on_the_results": {"notes": ["Relaxed Li₃BO₃: space group P2_1/c, 28 atoms in the primitive cell, 8.42 Å³ per atom, 2.24 g/cm³", "Neighbours: Li1 has 5 O (4 at 1.93 to 2.00 and 1 at 2.42 Å). Li2 has 4 O (1 at 1.91, 2 at 1.92 and 1 at 1.93 Å) [LiO₄ tetrahedron, angles 96 to 115°]. Li3 has 4 O at 1.94 to 1.99 Å [LiO₄, with angles of 99 to 125°; 1 more O at 2.56 Å]. B has 3 O (1 at 1.37 and 2 at 1.38 Å). O1 has 1 B at 1.38 Å and 5 Li (4 at 1.91 to 2.00 and 1 at 2.42 Å). O2 and O3 have 1 B at 1.37 to 1.38 Å and 4 Li at 1.92 to 2.00 Å. The shortest Li–B distance is 2.31 Å and Li–Li 2.34 Å.", "Formation energy: −2.381 eV per atom, from bcc Li (space group Im-3m), α-rhombohedral B (space group R-3m) and O₂ molecules.", "Magnetism: no moments.", "r²SCAN had relaxed the crystal to 8.59 Å³ per atom.", "Band gap (HSEsol): 7.26 eV, direct, at Γ. The valence bands are as high at a point near k = (0.07, 0, 0.02), to within 0.01 eV. On this structure r²SCAN's gap is 6.26 eV, and direct. Here k is in the reciprocal axes of the conventional cell."]}, "run_times": {"this_calculation": ["The learned potential PET-MAD, first guess at the structure, which DFT may not use (28 atoms): 15 s on 4 vCPUs (Intel Xeon).", "r²SCAN single point, 3 runs (28 atoms): from 4 s (48 k-points, spin-polarised) to 14 s (180 k-points) on 16 vCPUs, summing to 27 s.", "r²SCAN single point (28 atoms, 20 k-points): 8 s on 4 vCPUs (Intel Xeon).", "r²SCAN relaxation (28 atoms, 48 k-points, 5 steps): 10 s on 16 vCPUs (AMD EPYC).", "HSEsol relaxation (28 atoms, 20 k-points, 6 steps): 2.1 min on 16 vCPUs (AMD EPYC).", "r²SCAN single point with band energies (28 atoms, 48 k-points, bands at 106 k-points): 7 s on 16 vCPUs (AMD EPYC).", "r²SCAN single point with band energies (28 atoms, 48 k-points, bands at 15 k-points): 13 s on 4 vCPUs (Intel Xeon).", "HSEsol single point with band energies (28 atoms, 20 k-points, bands at 1 k-point): 51 s on 16 vCPUs (AMD EPYC).", "Together these used 62 vCPU-minutes."]}}